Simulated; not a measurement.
{"formula": "La2ZnTi3O10", "space_group": "I-4m2", "property": "Pockels effect", "method": {"name": "r²SCAN perturbation theory for χ⁽²⁾, the Raman tensors, the Born charges and the vibrations at Γ, in a clamped cell at 0 K and at low optical frequency", "program": "The DFT code, with our own scripts for combining those by Veithen, Gonze and Ghosez's formula", "known_error": "In our tests on ten bulk crystals with gaps over 1.5 eV in r²SCAN, a main entry was typically 16% from the measured one and 0.6 to 1.3 times it, but three or four times off against films of AlN and GaN, and other entries were rougher."}, "notes": ["r is in Voigt's notation, with x, y and z along a, b and c. Symmetry gives the entries that aren't listed, and all change sign in the inverted crystal.", "Each largest value is over all polarisations of the light and directions of the field. The field's sense, which isn't given, is the one that makes r positive, and its parts' signs follow that.", "A field E changes the refractive index n by −n³rE/2.", "r²SCAN can make the gap of an oxide of Zn far too narrow and the electrons' response too large, as in our tests it made ZnO's d₃₃ three times what Zu et al. (arXiv:2304.14532) measured.", "The remaining notes are on the crystal's structure and ground state.", "The gap in r²SCAN is typically 20 to 30% too narrow, by our tests."], "values": {"largest_r_pm_per_V": 1.28, "largest_n3r_pm_per_V": 16.1, "largest_n3r_over_the_permittivity_along_the_field_pm_per_V": 0.5, "of_the_largest_r": {"light_polarised": "along a", "field": "along c", "electrons_part_pm_per_V": 0.05, "ions_part_pm_per_V": 1.23, "clamped_permittivity_along_the_field": 31.9, "vibrations_that_give_most": [{"frequency_cm-1": 111, "part_pm_per_V": 0.61, "kinetic_energy": "62% on Zn, 25% on O and 11% on Ti"}, {"frequency_cm-1": 182, "part_pm_per_V": 0.25, "kinetic_energy": "51% on La, 24% on O and 19% on Ti"}, {"frequency_cm-1": 223, "part_pm_per_V": 0.24, "kinetic_energy": "46% on Ti, 38% on O and 14% on Zn"}]}, "r_pm_per_V": {"r13": -1.28, "r51": 0.83}, "electrons_parts_pm_per_V": {"r13": -0.05, "r51": -0.06}, "ions_parts_pm_per_V": {"r13": -1.23, "r51": 0.89}, "refractive_indices_for_light_polarised": {"across c": 2.322, "along c": 2.248}}, "structure": {"cell": {"a": 3.822, "c": 26.933}, "sites": [["La", "4e", 0, 0, 0.4196], ["Zn", "2c", 0, 0.5, 0.25], ["Ti", "2a", 0, 0, 0], ["Ti", "4e", 0, 0, 0.1574], ["O", "4e", 0, 0, 0.0719], ["O", "4e", 0, 0, 0.2236], ["O", "4f", 0, 0.5, 0.0008], ["O", "4f", 0, 0.5, 0.1435], ["O", "4f", 0, 0.5, 0.6401]], "relaxed_in": "r²SCAN", "starting_structure": "a calculated one from the Materials Project"}, "ground_state": {"method": "r²SCAN", "program": "dft", "energy_above_hull_meV_per_atom": 45, "magnetic_order": "none"}, "notes_on_the_results": {"notes": ["The electrons' response keeps r²SCAN's own gap, which is about 2.7 eV on its k-mesh, though a mesh can miss the band edges. The cell is clamped, as above its acoustic resonances, so the part that a piezoelectric strain adds is left out.", "The product n³r is largest for about the same light and field as r.", "The ratio of n³r to the clamped permittivity along the field is largest for about the same light and field as r."]}, "run_times": {"this_property": ["r²SCAN DFPT Raman tensors and χ⁽²⁾ with their ground state (16 atoms, 49 k-points, further k-points of its own for the field's response): 1.7 min on 16 vCPUs (AMD EPYC).", "r²SCAN DFPT Γ-point phonons, permittivity and Born charges with their ground state (16 atoms, 81 k-points, further k-points of its own for the field's response): 29 s on 16 vCPUs (AMD EPYC).", "r²SCAN DFPT Γ-point phonons with their ground state (16 atoms, 288 k-points): 2.4 min on 16 vCPUs (Intel Xeon).", "Together these used 73 vCPU-minutes."]}}